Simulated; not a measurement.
{"formula": "Ni2Cu7Zn3", "space_group": "I4/mmm", "property": "electric field gradients and quadrupole couplings", "method": {"name": "r²SCAN", "program": "dft", "known_error": "In our tests on 74 crystals, 83 quadrupole couplings of various elements lay typically 10% from the measured ones, and within 25% four times in five, though small ones can be far off."}, "caution": "Some of these results are doubtful; see the notes after them.", "structure": {"cell": {"a": 3.594, "c": 21.664}, "sites": [["Ni", "4e", 0, 0, 0.3333], ["Cu", "2a", 0, 0, 0], ["Cu", "4d", 0, 0.5, 0.25], ["Cu", "8g", 0, 0.5, 0.0843], ["Zn", "2b", 0, 0, 0.5], ["Zn", "4e", 0, 0, 0.1677]], "relaxed_in": "r²SCAN", "starting_structure": "a calculated one from the Alexandria database"}, "values": {"sites": null}, "ground_state": {"method": "r²SCAN", "program": "dft", "energy_above_hull_meV_per_atom": 33, "magnetic_order": "none"}, "notes_on_the_results": {"notes": ["The gradients are for atoms at rest. Vzz is the tensor's principal value of largest size, in 10²¹ V/m², and η its asymmetry. C_Q is the size of eQVzz/h, for ⁶³Cu, which has spin 3/2 and Q = −220 mb (Stone, IAEA, INDC(NDS)-0833, 2021). A site's number counts its element's sites in the structure's order. None is given as a value, since a gradient at Cu didn't settle.", "At Cu1, Vzz = −1.49 along c and η = 0, so ⁶³Cu has C_Q = 7.93 MHz and its NQR line at 3.96 MHz.", "The gradient at Cu2 didn't settle, since its Vzz of about +0.08 changes by 0.04 on a coarser mesh of k-points.", "At Cu3, Vzz = −1.15 at right angles to c and η = 0.07, so ⁶³Cu has C_Q = 6.11 MHz and its NQR line at 3.06 MHz.", "By Löwdin's projections, Cu1's d orbitals hold 9.82 electrons, and dxy + dx²−y² − (dxz + dyz)/2 − dz² is −0.01, with z along the axis of Vzz; Cu3's d orbitals hold 9.81 electrons, and dxy + dx²−y² − (dxz + dyz)/2 − dz² is 0.00, with z along the axis of Vzz. These counts move charge from anions to cations, so they compare only between sites with like neighbours, and to about 0.03 electron. A positive imbalance makes Vzz more positive, but uneven p orbitals, which aren't counted, often outweigh it.", "Vzz at other sites: Ni −2.26, Zn1 −0.48, Zn2 +1.47.", "At another element's site that isn't called unsure, a coarser mesh of k-points may change the gradient by up to a quarter, or by 0.04 × 10²¹ V/m² where it is small."]}, "run_times": {"this_property": ["r²SCAN single point with electric field gradients (12 atoms, 1,323 k-points): 9 s on 16 vCPUs (AMD EPYC).", "r²SCAN single point with electric field gradients (12 atoms, 675 k-points): 35 s on 4 vCPUs (AMD EPYC).", "r²SCAN single point (12 atoms, 675 k-points): 35 s on 4 vCPUs (AMD EPYC).", "Together these used 7.1 vCPU-minutes."]}}